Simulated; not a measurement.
{"formula": "K4BaSi3O9", "space_group": "Ama2", "property": "band gap under pressure", "method": {"name": "r²SCAN, from cells of slightly less and more volume with the shape and atoms relaxed, at 0 K", "program": "dft", "known_error": "In our tests of r²SCAN on nine mostly stiff crystals without moments, the gap's dE/d ln V was on average 1.0 eV from the measured one and its dE/dP 7 meV per GPa, though a soft crystal's error per GPa can be many times that."}, "notes": ["The remaining notes are on the crystal's structure and ground state.", "The gap in r²SCAN is typically 20 to 30% too narrow, by our tests."], "caution": "Some of these results are doubtful; see the notes after them.", "values": {"gap_slope_with_pressure_meV_per_GPa": 98.3, "gap_slope_with_log_volume_eV": -5.88, "least_direct_gap_slope_with_log_volume_eV": -6.03, "hydrostatic_bulk_modulus_GPa": 59.8}, "structure": {"cell": {"a": 11.141, "b": 8.117, "c": 11.974}, "sites": [["K", "4a", 0, 0, 0], ["K", "4a", 0, 0, 0.4725], ["K", "4b", 0.25, 0.0496, 0.6876], ["K", "4b", 0.25, 0.2422, 0.9696], ["Ba", "4b", 0.25, 0.0033, 0.2255], ["Si", "4b", 0.25, 0.2725, 0.4274], ["Si", "8c", 0.0266, 0.3028, 0.246], ["O", "4a", 0, 0, 0.7172], ["O", "4b", 0.25, 0.0814, 0.4619], ["O", "4b", 0.25, 0.4079, 0.5235], ["O", "8c", 0.0856, 0.2248, 0.1362], ["O", "8c", 0.0923, 0.2782, 0.7971], ["O", "8c", 0.132, 0.3065, 0.3452]], "relaxed_in": "r²SCAN", "starting_structure": "a calculated one from the Materials Project"}, "ground_state": {"method": "r²SCAN", "program": "dft", "energy_above_hull_meV_per_atom": 0, "band_gap_eV": 5.01, "magnetic_order": "none"}, "notes_on_the_results": {"notes": ["With 2% less and more volume (steps of 0.02 in ln V), and the shape and atoms relaxed, the pressure changes by +1.25 and −1.14 GPa, which is a bulk modulus of 59.8 GPa. Each 1% of volume changes a by 0.27%, b by 0.33% and c by 0.40%.", "The r²SCAN gap changes by +117 meV when squeezed and by −118 meV when stretched, so dE/d ln V is −5.88 eV and dE/dP is 98.3 meV per GPa.", "The least direct gap changes by +121 meV when squeezed and by −120 meV when stretched, so its dE/d ln V is −6.03 eV and its dE/dP is 100.8 meV per GPa.", "Its elastic constants didn't settle whether the structure is mechanically stable, and these results are for it with its symmetry kept."]}, "run_times": {"this_property": ["r²SCAN relaxation in a fixed cell, 6 runs (34 atoms, 96 k-points): from 30 s (1 step) to 70 s (6 steps) on 16 vCPUs (AMD EPYC), summing to 4.2 min.", "r²SCAN single point with band energies, 3 runs (34 atoms, 18 k-points, bands at 29 k-points): 16 to 20 s each on 16 vCPUs (AMD EPYC), summing to 52 s.", "Together these used 82 vCPU-minutes."]}}